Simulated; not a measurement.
{"formula": "As2TeSe2", "space_group": "C2/m", "property": "effective masses", "method": {"name": "r²SCAN+rVV10 without spin–orbit coupling or phonons, as the bare bands' conductivity masses, averaged over each edge's carriers at 300 K", "program": "The DFT code and BoltzTraP2 26.3.1", "known_error": "In our tests against HSE06 with spin–orbit coupling, r²SCAN's mean masses were 8% off for the electrons of 12 semiconductors and 13% off for the holes of nine, which were mostly too light."}, "notes": ["A carrier's mass is the harmonic mean over directions.", "The distance to the next band is the least at one k-point, among the states within 0.1 eV of the edge.", "Spin–orbit coupling on its heavy atoms can change the masses markedly.", "Coordinates of k are in the reciprocal axes of the conventional cell.", "The remaining notes are on the crystal's structure and ground state.", "Without spin–orbit coupling, a narrow gap in r²SCAN+rVV10 of a compound of Sb, Te, Hg or Tl can be too wide as well as too narrow."], "structure": {"cell": {"a": 14.327, "b": 3.842, "c": 9.507, "beta": 94.86}, "sites": [["As", "4i", 0.1178, 0, 0.4333], ["As", "4i", 0.2952, 0, 0.8632], ["Te", "4i", 0.4738, 0, 0.7213], ["Se", "4i", 0.1373, 0, 0.9653], ["Se", "4i", 0.2662, 0, 0.3298]], "relaxed_in": "r²SCAN+rVV10", "starting_structure": "a calculated one, made by putting other elements into a structure from the Materials Project or the Crystallography Open Database and relaxing it with the learned potential PET-OMat"}, "values": {"electron_mass_mₑ": 0.2, "electron_masses_by_direction_mₑ": {"along b": 0.1, "at 6° from the normal to the ab plane": 0.2, "at 6° from a": 4.8}, "electron_density_of_states_mass_mₑ": 0.57, "effective_density_of_conduction_states_at_300_K_per_cm3": 1.1e+19, "conduction_bottom_at": "zone-boundary point k = (1, 0, −0.5)", "distance_to_the_next_conduction_band_eV": 0.33, "hole_mass_mₑ": 0.52, "hole_masses_by_direction_mₑ": {"at 7° from the normal to the ab plane": 0.32, "along b": 0.62, "at 7° from a": 0.97}, "hole_density_of_states_mass_mₑ": 0.92, "effective_density_of_valence_states_at_300_K_per_cm3": 2.2e+19, "valence_top_at": "near k = (0, 0, 0.3)", "distance_to_the_next_valence_band_eV": 0.33}, "ground_state": {"method": "r²SCAN+rVV10", "program": "dft", "energy_above_hull_meV_per_atom": 2, "magnetic_order": "none"}, "run_times": {"this_property": ["r²SCAN+rVV10 single point with band energies, 6 runs (10 atoms, 108 k-points): from 7 s (bands at 64 k-points) to 20 s (bands at 320 k-points) on 16 vCPUs (AMD EPYC), summing to 77 s.", "r²SCAN+rVV10 single point with band energies (10 atoms, 108 k-points, bands at 2 k-points): 11 s on 4 vCPUs (AMD EPYC).", "BoltzTraP2, band interpolation and Boltzmann transport (10 atoms, 4 bands, 592 irreducible k-points): 31 s on 4 vCPUs (AMD EPYC).", "Together these used 23 vCPU-minutes."]}}